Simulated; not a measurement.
{"formula": "NiAu2Zn2", "space_group": "C2/m", "property": "Bader charges", "method": {"name": "r²SCAN, with Bader's analysis of the density", "program": "our DFT code", "known_error": "In our tests on over 100 crystals, our DFT code's and VASP's mean charges of an element differed by 0.01 e in the median, and by about 0.3 e at most, in perchlorates, where our DFT code's match a calculation with all the electrons."}, "notes": ["A Bader charge is not an oxidation state: in a salt it's usually smaller, and in an alloy it also counts how the atoms share the space.", "Our own script averages the atoms' charges, and gives any maximum of the density on a bond between two like atoms of a non-metal or metalloid to those atoms.", "Electrons between the atoms, as in an electride, count as an atom's unless the density has a maximum there.", "The values leave out spin–orbit coupling."], "caution": "The crystal's structure or ground state is in some doubt; see the notes after the results.", "values": {"mean_charges_e": {"Ni": 0.09, "Au": -0.58, "Zn": 0.53}, "mean_basin_volumes_Å3": {"Ni": 12.2, "Au": 18.9, "Zn": 11.4}}, "structure": {"cell": {"a": 9.078, "b": 3.774, "c": 6.03, "beta": 135.15}, "sites": [["Ni", "2a", 0, 0, 0], ["Au", "4i", 0.2132, 0, 0.791], ["Zn", "4i", 0.4099, 0, 0.6201]], "relaxed_in": "r²SCAN", "starting_structure": "a calculated one from the Alexandria database"}, "ground_state": {"method": "r²SCAN", "program": "our DFT code", "energy_above_hull_meV_per_atom": 65, "magnetic_order": "none"}, "notes_on_the_results": {"notes": ["The remaining notes are on the crystal's structure and ground state.", "The crystal's relaxation moved far from the starting structure."]}, "run_times": {"this_property": ["Our DFT code, r²SCAN single point with Bader charges (5 atoms, 1,215 k-points): 30 s on 4 vCPUs (AMD EPYC)."]}}